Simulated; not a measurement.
{"series": "Core levels of the products of the adsorption of HCHO on the metals, nitrides and oxides that meet in selective deposition", "what_changes": "the surface", "about": "These values are gathered from the members' own records, and the series may have further members that aren't given here. A pair of members is compared in the methods that have both. The methods disagree on it if two put it in opposite orders, each by more than any stated margin, and it's otherwise too close to tell if one is within that margin. Signs are counted likewise. A percentage is null where the mean size is within the margin. Agreement between methods doesn't show that they're right.", "quantities": [{"quantity": "O 1s binding energy from the clean face's vacuum level, in eV", "methods_and_checks": ["Plane-wave PAW DFT in VASP 6.6.1, as the difference of total energies with and without a core hole, corrected on a surface for the hole's periodic images. Each functional takes the same structure, which r²SCAN+rVV10 in our DFT code relaxed, mostly from a learned potential's proposal. Each element's binding energies are tied to one measured line, so the functionals' agreement on their size shows little, and it's their changes between members that test them. The runs have a frozen core, and on our test molecules r²SCAN's 2p shifts of Al, Si, P and S were on average 6 to 7% larger than all-electron PySCF's, by up to 0.6 eV, and some metals' were off by as large a share or more. A small shift whose initial- and final-state parts nearly cancel can be off by a larger one. A member with unlike atoms of an element gives the sort that its note names. Unless the quantity names an element, that atom can be of another element from one member to the next, as the one that binds comes first. Outside metals each face has its own zero, its vacuum level, so a change of binding energy between faces includes that of their potentials, and spectra wouldn't show it as it stands. Members can differ in their site and coverage, and their own records have the known errors."], "members": [{"member": "Si(100)-(2×1), with one H on each dimer atom", "note": "1s of O in CH3O, bonded to C, and to Si of the surface", "r²SCAN": 536.39, "HSE06": 536.33, "PBEsol": 536.45}, {"member": "β-Si₃N₄(0001) with 6.0 NH₂ and 6.0 NH per nm²", "note": "1s of O in CH2O, bonded to C, and to Si of the surface; its sort is unchecked against measurements", "r²SCAN": 535.57, "HSE06": 535.54, "PBEsol": 535.64}, {"member": "amorphous SiO₂ with 4.1 OH per nm²", "note": "1s of O in CH2O, bonded to C, and to Si of the surface; its sort is unchecked against measurements", "r²SCAN": 538.48, "HSE06": 538.46, "PBEsol": 538.48}, {"member": "α-cristobalite SiO₂(101) with 4.9 single silanols per nm²", "note": "1s of O in CH2O, bonded to C, and to Si of the surface; its sort is unchecked against measurements", "r²SCAN": 538.1, "HSE06": 538.09, "PBEsol": 538.13}, {"member": "α-cristobalite SiO₂(101) with 2.4 OSiMe₃ and 2.4 OH per nm²", "note": "1s of O in CH2O, bonded to C, and to Si of the surface; its sort is unchecked against measurements", "r²SCAN": 537.18, "HSE06": 537.14, "PBEsol": 537.24}], "agreement": {"margin": 0.1, "all methods": {"on_each_member's_sign": {"agree": 5, "disagree": 0}, "on_each_pair's_order": {"agree": 10, "disagree": 0}}, "HSE06 against r²SCAN": {"on_each_member's_sign": {"agree": 5, "disagree": 0}, "on_each_pair's_order": {"agree": 10, "disagree": 0}, "mean_difference": -0.032, "mean_absolute_difference_as_percent_of_the_mean_size": 0.0, "mean_absolute_difference_in_changes_between_members_as_percent_of_their_mean_size": 1.6}, "PBEsol against r²SCAN": {"on_each_member's_sign": {"agree": 5, "disagree": 0}, "on_each_pair's_order": {"agree": 10, "disagree": 0}, "mean_difference": 0.044, "mean_absolute_difference_as_percent_of_the_mean_size": 0.0, "mean_absolute_difference_in_changes_between_members_as_percent_of_their_mean_size": 2.3}}}, {"quantity": "shift from free HCHO's O bonded to C, in eV", "methods_and_checks": ["Plane-wave PAW DFT in VASP 6.6.1, as the difference of total energies with and without a core hole, corrected on a surface for the hole's periodic images. Each functional takes the same structure, which r²SCAN+rVV10 in our DFT code relaxed, mostly from a learned potential's proposal. Each element's binding energies are tied to one measured line, so the functionals' agreement on their size shows little, and it's their changes between members that test them. The runs have a frozen core, and on our test molecules r²SCAN's 2p shifts of Al, Si, P and S were on average 6 to 7% larger than all-electron PySCF's, by up to 0.6 eV, and some metals' were off by as large a share or more. A small shift whose initial- and final-state parts nearly cancel can be off by a larger one. A member with unlike atoms of an element gives the sort that its note names. Unless the quantity names an element, that atom can be of another element from one member to the next, as the one that binds comes first. Outside metals each face has its own zero, its vacuum level, so a change of binding energy between faces includes that of their potentials, and spectra wouldn't show it as it stands. Members can differ in their site and coverage, and their own records have the known errors."], "members": [{"member": "Si(100)-(2×1), with one H on each dimer atom", "note": "1s of O in CH3O, bonded to C, and to Si of the surface; counted from free HCHO's O bonded to C", "r²SCAN": -3.05, "HSE06": -3.1, "PBEsol": -3.16}, {"member": "β-Si₃N₄(0001) with 6.0 NH₂ and 6.0 NH per nm²", "note": "1s of O in CH2O, bonded to C, and to Si of the surface; counted from free HCHO's O bonded to C; its sort is unchecked against measurements", "r²SCAN": -3.87, "HSE06": -3.89, "PBEsol": -3.97}, {"member": "amorphous SiO₂ with 4.1 OH per nm²", "note": "1s of O in CH2O, bonded to C, and to Si of the surface; counted from free HCHO's O bonded to C; its sort is unchecked against measurements", "r²SCAN": -0.97, "HSE06": -0.96, "PBEsol": -1.12}, {"member": "α-cristobalite SiO₂(101) with 4.9 single silanols per nm²", "note": "1s of O in CH2O, bonded to C, and to Si of the surface; counted from free HCHO's O bonded to C; its sort is unchecked against measurements", "r²SCAN": -1.34, "HSE06": -1.33, "PBEsol": -1.48}, {"member": "α-cristobalite SiO₂(101) with 2.4 OSiMe₃ and 2.4 OH per nm²", "note": "1s of O in CH2O, bonded to C, and to Si of the surface; counted from free HCHO's O bonded to C; its sort is unchecked against measurements", "r²SCAN": -2.27, "HSE06": -2.29, "PBEsol": -2.37}], "agreement": {"margin": 0.1, "all methods": {"on_each_member's_sign": {"agree": 5, "disagree": 0}, "on_each_pair's_order": {"agree": 10, "disagree": 0}}, "HSE06 against r²SCAN": {"on_each_member's_sign": {"agree": 5, "disagree": 0}, "on_each_pair's_order": {"agree": 10, "disagree": 0}, "mean_difference": -0.014, "mean_absolute_difference_as_percent_of_the_mean_size": 1.0, "mean_absolute_difference_in_changes_between_members_as_percent_of_their_mean_size": 2.0}, "PBEsol against r²SCAN": {"on_each_member's_sign": {"agree": 5, "disagree": 0}, "on_each_pair's_order": {"agree": 10, "disagree": 0}, "mean_difference": -0.12, "mean_absolute_difference_as_percent_of_the_mean_size": 5.2, "mean_absolute_difference_in_changes_between_members_as_percent_of_their_mean_size": 1.9}}}, {"quantity": "C 1s binding energy from the clean face's vacuum level, in eV", "methods_and_checks": ["Plane-wave PAW DFT in VASP 6.6.1, as the difference of total energies with and without a core hole, corrected on a surface for the hole's periodic images. Each functional takes the same structure, which r²SCAN+rVV10 in our DFT code relaxed, mostly from a learned potential's proposal. Each element's binding energies are tied to one measured line, so the functionals' agreement on their size shows little, and it's their changes between members that test them. The runs have a frozen core, and on our test molecules r²SCAN's 2p shifts of Al, Si, P and S were on average 6 to 7% larger than all-electron PySCF's, by up to 0.6 eV, and some metals' were off by as large a share or more. A small shift whose initial- and final-state parts nearly cancel can be off by a larger one. A member with unlike atoms of an element gives the sort that its note names. Unless the quantity names an element, that atom can be of another element from one member to the next, as the one that binds comes first. Outside metals each face has its own zero, its vacuum level, so a change of binding energy between faces includes that of their potentials, and spectra wouldn't show it as it stands. Members can differ in their site and coverage, and their own records have the known errors."], "members": [{"member": "Si(100)-(2×1), with one H on each dimer atom", "note": "1s of C in CH3O, bonded to 3 H and O", "r²SCAN": 290.9, "HSE06": 290.9, "PBEsol": 290.79}, {"member": "β-Si₃N₄(0001) with 6.0 NH₂ and 6.0 NH per nm²", "note": "1s of C in CH2O, bonded to 2 H and O, and to N of the surface; its sort is unchecked against measurements", "r²SCAN": 291.4, "HSE06": 291.44, "PBEsol": 291.3}, {"member": "amorphous SiO₂ with 4.1 OH per nm²", "note": "1s of C in CH2O, bonded to 2 H and O, and to O of the surface; its sort is unchecked against measurements", "r²SCAN": 294.39, "HSE06": 294.47, "PBEsol": 294.22}, {"member": "α-cristobalite SiO₂(101) with 4.9 single silanols per nm²", "note": "1s of C in CH2O, bonded to 2 H and O, and to O of the surface; its sort is unchecked against measurements", "r²SCAN": 293.97, "HSE06": 294.05, "PBEsol": 293.83}, {"member": "α-cristobalite SiO₂(101) with 2.4 OSiMe₃ and 2.4 OH per nm²", "note": "1s of C in CH2O, bonded to 2 H and O, and to C of the surface; its sort is unchecked against measurements", "r²SCAN": 291.46, "HSE06": 291.49, "PBEsol": 291.4}], "agreement": {"margin": 0.1, "all methods": {"on_each_member's_sign": {"agree": 5, "disagree": 0}, "on_each_pair's_order": {"agree": 9, "disagree": 0, "too_close_to_tell": 1}}, "HSE06 against r²SCAN": {"on_each_member's_sign": {"agree": 5, "disagree": 0}, "on_each_pair's_order": {"agree": 9, "disagree": 0, "too_close_to_tell": 1}, "mean_difference": 0.046, "mean_absolute_difference_as_percent_of_the_mean_size": 0.0, "mean_absolute_difference_in_changes_between_members_as_percent_of_their_mean_size": 2.2}, "PBEsol against r²SCAN": {"on_each_member's_sign": {"agree": 5, "disagree": 0}, "on_each_pair's_order": {"agree": 9, "disagree": 0, "too_close_to_tell": 1}, "mean_difference": -0.116, "mean_absolute_difference_as_percent_of_the_mean_size": 0.0, "mean_absolute_difference_in_changes_between_members_as_percent_of_their_mean_size": 2.7}}}, {"quantity": "shift from free HCHO's C bonded to 2 H and O, in eV", "methods_and_checks": ["Plane-wave PAW DFT in VASP 6.6.1, as the difference of total energies with and without a core hole, corrected on a surface for the hole's periodic images. Each functional takes the same structure, which r²SCAN+rVV10 in our DFT code relaxed, mostly from a learned potential's proposal. Each element's binding energies are tied to one measured line, so the functionals' agreement on their size shows little, and it's their changes between members that test them. The runs have a frozen core, and on our test molecules r²SCAN's 2p shifts of Al, Si, P and S were on average 6 to 7% larger than all-electron PySCF's, by up to 0.6 eV, and some metals' were off by as large a share or more. A small shift whose initial- and final-state parts nearly cancel can be off by a larger one. A member with unlike atoms of an element gives the sort that its note names. Unless the quantity names an element, that atom can be of another element from one member to the next, as the one that binds comes first. Outside metals each face has its own zero, its vacuum level, so a change of binding energy between faces includes that of their potentials, and spectra wouldn't show it as it stands. Members can differ in their site and coverage, and their own records have the known errors."], "members": [{"member": "Si(100)-(2×1), with one H on each dimer atom", "note": "1s of C in CH3O, bonded to 3 H and O; counted from free HCHO's C bonded to 2 H and O", "r²SCAN": -3.74, "HSE06": -3.77, "PBEsol": -3.8}, {"member": "β-Si₃N₄(0001) with 6.0 NH₂ and 6.0 NH per nm²", "note": "1s of C in CH2O, bonded to 2 H and O, and to N of the surface; counted from free HCHO's C bonded to 2 H and O; its sort is unchecked against measurements", "r²SCAN": -3.24, "HSE06": -3.23, "PBEsol": -3.29}, {"member": "amorphous SiO₂ with 4.1 OH per nm²", "note": "1s of C in CH2O, bonded to 2 H and O, and to O of the surface; counted from free HCHO's C bonded to 2 H and O; its sort is unchecked against measurements", "r²SCAN": -0.25, "HSE06": -0.2, "PBEsol": -0.37}, {"member": "α-cristobalite SiO₂(101) with 4.9 single silanols per nm²", "note": "1s of C in CH2O, bonded to 2 H and O, and to O of the surface; counted from free HCHO's C bonded to 2 H and O; its sort is unchecked against measurements", "r²SCAN": -0.67, "HSE06": -0.62, "PBEsol": -0.75}, {"member": "α-cristobalite SiO₂(101) with 2.4 OSiMe₃ and 2.4 OH per nm²", "note": "1s of C in CH2O, bonded to 2 H and O, and to C of the surface; counted from free HCHO's C bonded to 2 H and O; its sort is unchecked against measurements", "r²SCAN": -3.18, "HSE06": -3.18, "PBEsol": -3.19}], "agreement": {"margin": 0.1, "all methods": {"on_each_member's_sign": {"agree": 5, "disagree": 0}, "on_each_pair's_order": {"agree": 9, "disagree": 0, "too_close_to_tell": 1}}, "HSE06 against r²SCAN": {"on_each_member's_sign": {"agree": 5, "disagree": 0}, "on_each_pair's_order": {"agree": 9, "disagree": 0, "too_close_to_tell": 1}, "mean_difference": 0.016, "mean_absolute_difference_as_percent_of_the_mean_size": 1.3, "mean_absolute_difference_in_changes_between_members_as_percent_of_their_mean_size": 2.2}, "PBEsol against r²SCAN": {"on_each_member's_sign": {"agree": 5, "disagree": 0}, "on_each_pair's_order": {"agree": 9, "disagree": 0, "too_close_to_tell": 1}, "mean_difference": -0.064, "mean_absolute_difference_as_percent_of_the_mean_size": 2.9, "mean_absolute_difference_in_changes_between_members_as_percent_of_their_mean_size": 2.6}}}, {"quantity": "shift from the substrate's own line, of a surface atom that the species has changed, in eV", "methods_and_checks": ["Plane-wave PAW DFT in VASP 6.6.1, as the difference of total energies with and without a core hole, corrected on a surface for the hole's periodic images. Each functional takes the same structure, which r²SCAN+rVV10 in our DFT code relaxed, mostly from a learned potential's proposal. Each element's binding energies are tied to one measured line, so the functionals' agreement on their size shows little, and it's their changes between members that test them. The runs have a frozen core, and on our test molecules r²SCAN's 2p shifts of Al, Si, P and S were on average 6 to 7% larger than all-electron PySCF's, by up to 0.6 eV, and some metals' were off by as large a share or more. A small shift whose initial- and final-state parts nearly cancel can be off by a larger one. A member with unlike atoms of an element gives the sort that its note names. Unless the quantity names an element, that atom can be of another element from one member to the next, as the one that binds comes first. Outside metals each face has its own zero, its vacuum level, so a change of binding energy between faces includes that of their potentials, and spectra wouldn't show it as it stands. Members can differ in their site and coverage, and their own records have the known errors."], "members": [{"member": "Si(100)-(2×1), with one H on each dimer atom", "note": "2p3/2 of surface Si bonded to 3 Si, and to O of the species", "r²SCAN": 0.83, "HSE06": 0.83, "PBEsol": 0.74}, {"member": "β-Si₃N₄(0001) with 6.0 NH₂ and 6.0 NH per nm²", "note": "2p3/2 of surface Si bonded to 3 N, and to O of the species; its sort is unchecked against measurements", "r²SCAN": 0.34, "HSE06": 0.35, "PBEsol": 0.33}, {"member": "amorphous SiO₂ with 4.1 OH per nm²", "note": "2p3/2 of surface Si bonded to 3 O, and to O of the species; its sort is unchecked against measurements", "r²SCAN": -0.04, "HSE06": -0.04, "PBEsol": -0.01}, {"member": "α-cristobalite SiO₂(101) with 4.9 single silanols per nm²", "note": "2p3/2 of surface Si bonded to 3 O, and to O of the species; its sort is unchecked against measurements", "r²SCAN": -0.1, "HSE06": -0.09, "PBEsol": -0.09}, {"member": "α-cristobalite SiO₂(101) with 2.4 OSiMe₃ and 2.4 OH per nm²", "note": "2p3/2 of surface Si bonded to O and 2 C, and to O of the species; its sort is unchecked against measurements", "r²SCAN": -1.23, "HSE06": -1.23, "PBEsol": -1.08}], "agreement": {"margin": 0.1, "all methods": {"on_each_member's_sign": {"agree": 3, "disagree": 0, "too_close_to_tell": 2}, "on_each_pair's_order": {"agree": 9, "disagree": 0, "too_close_to_tell": 1}}, "HSE06 against r²SCAN": {"on_each_member's_sign": {"agree": 3, "disagree": 0, "too_close_to_tell": 2}, "on_each_pair's_order": {"agree": 9, "disagree": 0, "too_close_to_tell": 1}, "mean_difference": 0.004, "mean_absolute_difference_as_percent_of_the_mean_size": 0.8, "mean_absolute_difference_in_changes_between_members_as_percent_of_their_mean_size": 0.7}, "PBEsol against r²SCAN": {"on_each_member's_sign": {"agree": 3, "disagree": 0, "too_close_to_tell": 2}, "on_each_pair's_order": {"agree": 9, "disagree": 0, "too_close_to_tell": 1}, "mean_difference": 0.018, "mean_absolute_difference_as_percent_of_the_mean_size": 11.4, "mean_absolute_difference_in_changes_between_members_as_percent_of_their_mean_size": 11.4}}}]}